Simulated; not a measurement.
{"formula": "La2Pt4Zn3Ga", "space_group": "P-4m2", "property": "relaxed structure and formation energy", "method": {"name": "r²SCAN", "program": "our DFT code", "known_error": "On alloys and other crystals with few anions or none in our tests, it missed measured formation enthalpies by 0.05 eV per atom and volumes by 1.5% on average. Its competing phases and elements may have used any of our builds. Put on one zero, their energies agreed within 0.13 meV per atom in nine of ten, but about one magnetic run in fifty ended in another state."}, "notes": ["A learned potential took the relaxation's first steps, and DFT finished it. No distortion of lower symmetry was looked for, except any that an order of spins or orbitals brings, so the crystal may be unstable against one.", "The values with spin–orbit coupling rest on a further run, with no atom moved. All the others leave it out. In our tests on six compounds, our DFT code and VASP differed by 0.01 eV per atom on average in the coupling's effect on the formation energy.", "The hull is built from a list of measured and predicted phases of these elements, in the same method. Most of those were relaxed by a learned potential and then loosely by DFT, which in a few left the potential's cell as it was.", "In our tests the cohesive energies of 22 transition metals missed by 0.4 eV per atom on average, and a compound carries its elements' errors in proportion.", "The states at the Fermi level are averaged over about 0.1 eV.", "A label such as Pt1 counts that element's sites, in the structure's order.", "The formation energy is relative to double hcp La, fcc Pt, hcp Zn and α-Ga.", "Our list of phases has no other structure of this formula, so none was compared."], "structure": {"cell": {"a": 4.276, "c": 10.535}, "sites": [["La", "2g", 0, 0.5, 0.2446], ["Pt", "1a", 0, 0, 0], ["Pt", "1b", 0.5, 0.5, 0], ["Pt", "2g", 0, 0.5, 0.6325], ["Zn", "1c", 0.5, 0.5, 0.5], ["Zn", "2g", 0, 0.5, 0.8705], ["Ga", "1d", 0, 0, 0.5]], "relaxed_in": "r²SCAN", "before_relaxation": {"source": "a calculated one from the Alexandria database", "space_group": "P-4m2", "cell": {"a": 4.281, "c": 10.734}, "sites": [["La", "2g", 0, 0.5, 0.2436], ["Pt", "1a", 0, 0, 0], ["Pt", "1b", 0.5, 0.5, 0], ["Pt", "2g", 0, 0.5, 0.6343], ["Zn", "1c", 0.5, 0.5, 0.5], ["Zn", "2g", 0, 0.5, 0.8688], ["Ga", "1d", 0, 0, 0.5]]}}, "values": {"formation_energy_eV_per_atom": -0.917, "energy_above_hull_meV_per_atom": 25, "cohesive_energy_eV_per_atom": 4.7, "band_gap_eV": 0.0, "states_at_fermi_level_per_eV_per_atom": 0.46, "unenhanced_sommerfeld_coefficient_mJ_per_K2_per_mol_of_atoms": 1.09, "density_g_per_cm3": 11.41, "volume_Å3_per_atom": 19.27, "magnetic_order": "none", "formation_energy_with_spin_orbit_eV_per_atom": -0.896, "band_gap_with_spin_orbit_eV": 0.0, "states_at_fermi_level_with_spin_orbit_per_eV_per_atom": 0.47, "dimensions_of_bonding": 3, "is_polar": false, "nearest_neighbours_Å": {"Pt–Zn": 2.51, "Pt–Ga": 2.55, "La–Zn": 3.26}, "neighbours": {"La": "6 Zn (4 at 3.26 and 2 at 3.44 Å), 8 Pt (4 at 3.29 and 4 at 3.35 Å) and 2 Ga at 3.44 Å", "Pt1 and Pt2": "4 Zn at 2.54 Å, 4 Pt at 3.02 Å and 4 La at 3.35 Å [distorted cuboctahedron]", "Pt3": "3 Zn (1 at 2.51 and 2 at 2.55 Å), 2 Ga at 2.55 Å and 4 La at 3.29 Å", "Zn1": "4 Pt at 2.55 Å, 4 Ga at 3.02 Å and 4 La at 3.44 Å [distorted cuboctahedron]", "Zn2": "5 Pt (1 at 2.51 and 4 at 2.54 Å) and 4 La at 3.26 Å", "Ga": "4 Pt at 2.55 Å, 4 Zn at 3.02 Å and 4 La at 3.44 Å [distorted cuboctahedron]"}, "lowest_mixture_of_other_formulas": [{"formula": "LaPt2Zn2", "space_group": "I4/mmm", "share_of_atoms": 0.75, "formation_energy_eV_per_atom": -0.898, "structure_is_from": "OQMD"}, {"formula": "LaPt2Ga2", "space_group": "P4/nmm", "share_of_atoms": 0.25, "formation_energy_eV_per_atom": -1.074, "structure_is_by_analogy": true}], "energy_above_that_mixture_meV_per_atom": 25}, "notes_on_the_results": {"notes": ["No lower state came from starting with parallel or opposed spins."]}, "run_times": {"relaxation_and_ground_state": ["The learned potential PET-MAD, first guess at the structure, which DFT may not use (10 atoms): 14 s on 4 vCPUs (AMD EPYC).", "Our DFT code, r²SCAN single point, 8 runs (10 atoms): from 10 s (192 k-points, light settings) to 32 s (192 k-points, spin-polarised, light settings) on 4 vCPUs (AMD EPYC), summing to 2.6 min.", "Our DFT code, r²SCAN single point, 4 runs (20 atoms, spin-polarised, light settings): from 19 s (98 k-points) to 29 s (96 k-points) on 16 vCPUs (AMD EPYC), summing to 92 s.", "Our DFT code, r²SCAN relaxation (10 atoms, 196 k-points, 7 steps): 41 s on 4 vCPUs (AMD EPYC).", "Our DFT code, r²SCAN relaxation (10 atoms, 432 k-points, 5 steps): 17 s on 16 vCPUs (AMD EPYC).", "Our DFT code, r²SCAN single point with band energies (10 atoms, 256 k-points, bands at 115 k-points): 14 s on 16 vCPUs (AMD EPYC).", "Our DFT code, r²SCAN single point with density of states (10 atoms, 147 k-points, 1,176-point k-mesh for the density of states): 13 s on 16 vCPUs (AMD EPYC).", "Our DFT code, r²SCAN+SOC single point with density of states (10 atoms, 147 k-points, 1,176-point k-mesh for the density of states): 39 s on 16 vCPUs (AMD EPYC).", "Together these used 61 vCPU-minutes."]}}